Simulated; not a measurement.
{"formula": "FeAsO4", "space_group": "P-1", "property": "altermagnetism and spin splitting", "method": {"name": "r²SCAN+U (U = 2.5 eV on Fe)", "program": "dft", "known_error": "Its classing of a given order agreed with a second analysis for all 137 antiferromagnets in our tests, so it is as sure as the calculated order and structure."}, "notes": ["These values belong to the calculated collinear order, which may well not be the real one, and another order would have others.", "The remaining notes are on the crystal's structure and ground state.", "In our tests on oxides, the gap in r²SCAN with a U missed measured ones by 0.5 eV on average, and was about as often too wide as too narrow.", "r²SCAN+U can choose the wrong magnetic order, or give one to a crystal that really has none."], "structure": {"cell": {"a": 5.308, "b": 5.394, "c": 6.503, "alpha": 72.18, "beta": 86.59, "gamma": 68.7}, "sites": [["Fe", "2i", 0.2066, 0.2616, 0.2009], ["As", "2i", 0.167, 0.1323, 0.725], ["O", "2i", 0.0834, 0.3593, 0.8774], ["O", "2i", 0.1087, 0.9446, 0.293], ["O", "2i", 0.2594, 0.2873, 0.4846], ["O", "2i", 0.4223, 0.844, 0.865]], "relaxed_in": "r²SCAN+U (U = 2.5 eV on Fe)", "starting_structure": "a guess, made by putting other elements into another crystal's structure, and relaxing or resizing it with learned potentials"}, "values": {"is_altermagnet": false, "largest_spin_moment_within_a_sphere_μB": 3.89}, "measured": ["Measured on FeAsO4 (P21/c): ordered moment 4.01 μB (for Fe, 4.2 K, time-of-flight neutron powder diffraction)."], "ground_state": {"method": "r²SCAN+U", "program": "dft", "energy_above_hull_meV_per_atom": 0, "magnetic_order": "antiferromagnetic"}, "notes_on_the_results": {"notes": ["In the calculated order, spins are opposed in all of the Fe–Fe pairs at 3.27 Å and in all at 4.60 Å. The real crystal's pattern can be another.", "It isn't an altermagnet, since a translation takes one spin's atoms to the other's, which makes the two spins' bands the same at every k-point. None of the orders that were searched is one."]}}